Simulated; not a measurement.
{"formula": "MgIrCuAl", "space_group": "F-43m", "property": "orbital make-up of the electronic states", "method": {"name": "r²SCAN, with Löwdin's projections of the states", "program": "our DFT code", "known_error": "In our tests on 61 crystals, our DFT code and VASP agreed within 0.05 eV on a centre and 1 point on a share nine times in ten, but another choice of orbitals often changes a share by 10 to 60% of itself, and typically moves a centre by 0.1 eV, or by 0.3 for an early metal's d and 0.7 for a metal's p."}, "notes": ["Our DFT code projects the states on free atoms' orbitals, made orthogonal by Löwdin's method, and our own script averages over energy, so counts and shares are approximate.", "A shell's centre is the mean energy of the middle 80% of its filled states, over all its element's atoms, and its marks are the means around their 10% and 90% points. Its count includes its share of the bonds, so a formally empty shell has one too.", "Energies are from the Fermi level, and states are counted down to −12 eV, or −17 for Al 3p. A shell may have gaps between its marks, so its centre is a mean and needn't be a level. Weight in a distant band can pull a mark far out, and the centre too.", "Densities of states are of both spins, and are converged to about 5%, except beside narrow peaks and in dips. Those at the Fermi level are averaged over about 0.1 eV, so beside a steep edge they take in its tail.", "The rest of the states lies in shells that aren't named, such as most elements' outer s, or in no orbital, as between the atoms. Most metals' empty p shells aren't projected on, so their neighbours' counts and shares take in part of that weight.", "These states are calculated without spin–orbit coupling, which would split Ir 5d."], "values": {"filled_shells": {"Ir 5d": {"electrons_per_atom": 8.5, "centre_eV": -2.97, "lower_mark_eV": -5.0, "upper_mark_eV": -1.4}, "Cu 3d": {"electrons_per_atom": 9.8, "centre_eV": -3.58, "lower_mark_eV": -4.6, "upper_mark_eV": -2.5}, "Al 3p": {"electrons_per_atom": 2.7, "centre_eV": -4.11, "lower_mark_eV": -7.0, "upper_mark_eV": -0.9}}, "states_at_the_fermi_level_per_eV_per_atom": 0.33, "mean_states_per_eV_per_atom_in_ranges_from_the_fermi_level": {"−1.5 to 0 eV": 0.32, "−0.3 to 0 eV": 0.3, "0 to 0.3 eV": 0.36, "0 to 1.5 eV": 0.31}, "shares_at_the_fermi_level_percent": {"Ir 5d": 36, "Al 3p": 29, "Cu 3d": 8, "the rest": 27}, "states_at_the_fermi_level_per_eV_per_atom_of_its_element": {"Ir 5d": 0.48, "Cu 3d": 0.099, "Al 3p": 0.38}}, "structure": {"cell": {"a": 6.059}, "sites": [["Mg", "4a", 0, 0, 0], ["Ir", "4c", 0.25, 0.25, 0.25], ["Cu", "4d", 0.75, 0.75, 0.75], ["Al", "4b", 0.5, 0.5, 0.5]], "relaxed_in": "r²SCAN", "starting_structure": "a calculated one from the Open Quantum Materials Database"}, "ground_state": {"method": "r²SCAN", "program": "our DFT code", "energy_above_hull_meV_per_atom": 94, "magnetic_order": "none"}, "notes_on_the_results": {"notes": ["Within 1.5 eV of the Fermi level the density of states, per eV and atom and averaged over about 0.1 eV, is highest (0.41) at the lower end of that range. Within 1.5 eV of the Fermi level it is lowest (0.24) at the upper end of that range."]}, "run_times": {"this_property": ["Our DFT code, r²SCAN single point with density of states (4 atoms, 10×10×10 k-mesh, 19×19×19 k-mesh for the density of states): 41 s on 4 vCPUs (Intel Xeon)."]}}